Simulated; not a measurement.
{"formula": "CoNi2Zn", "space_group": "P4/mmm", "property": "magnetic ground state among collinear orders", "method": {"name": "r²SCAN", "program": "dft", "known_error": "On metals of V to Ni other than oxides and halides in our tests, it told rightly whether a magnet has a net moment or is an antiferromagnet in 82 of 96, made strong magnets' net moments 14% too large on average, and gave moments to 13 of 22 that have no magnetic order. Its competing phases and elements may have used any of our builds. Put on one zero, their energies agreed within 0.13 meV per atom in nine of ten, but about one magnetic run in fifty ended in another state."}, "notes": ["The moments are spins alone, and a site's is that within a sphere whose radius is about 0.4 of its atom's shortest bond.", "r²SCAN puts the magnetic metals Cr, Fe and Co too low in energy beside many of their compounds, so one that has been made can seem unstable, most of all where that element is among its competing phases.", "Plain r²SCAN's moments in the antiferromagnetic metals that we tested were about right where the measured ones are large, but 1 to 2 μB too high where those are about 2 μB or less. Plain r²SCAN also gives moments, small or large, to many metals that have no magnetic order."], "caution": "Some of these results are doubtful; see the notes after them.", "structure": {"cell": {"a": 2.536, "c": 6.92}, "sites": [["Co", "1a", 0, 0, 0], ["Ni", "2h", 0.5, 0.5, 0.2404], ["Zn", "1b", 0, 0, 0.5]], "relaxed_in": "r²SCAN", "starting_structure": "a calculated one from the Alexandria database"}, "values": {"magnetic_order": "antiferromagnetic", "kind_of_order_is_decided_in_this_method": true, "net_moment_μB_per_formula_unit": 0.0, "site_moments_μB": {"Co": [2.09, -2.09], "Ni": [0.59, -0.59]}, "list_of_orders": [{"order": "the ground state's order (spins opposed in none of the Co–Co pairs at 2.53 Å, none at 3.58 Å and all at 6.93 Å)", "energy_meV_per_magnetic_atom": -10.5}, {"order": "spins opposed in none of the Co–Co pairs at 2.53 Å, none at 3.58 Å and half at 6.93 Å", "energy_meV_per_magnetic_atom": -5.0}, {"order": "parallel spins", "energy_meV_per_magnetic_atom": 0}, {"order": "spins opposed in 1/4 of the Co–Co pairs at 2.53 Å, half at 3.58 Å and none at 6.93 Å", "energy_meV_per_magnetic_atom": 58}, {"order": "spins opposed in all of the Co–Co pairs at 2.53 Å, none at 3.58 Å and none at 6.93 Å", "energy_meV_per_magnetic_atom": 124}]}, "ground_state": {"method": "r²SCAN", "program": "dft", "energy_above_hull_meV_per_atom": 42}, "notes_on_the_results": {"notes": ["By their coarse meshes of k-points, the list's energies can be several meV off.", "Spins are parallel out to 3.33 Å, and opposed in 1/5 of the Ni–Ni pairs at 3.59 Å and in none at 4.18 Å. The spins form (001) layers 1.7 to 3.6 Å apart, three up and three down.", "This is the lowest state found from 12 collinear starts. The list's distances and energies, per Co or Ni atom, are from rougher runs with fewer k-points, on the structure relaxed from parallel spins. With the two compared states relaxed and with the full k-points, this state lies 10.7 meV per Co or Ni atom below parallel spins. The list leaves out further states, from +86 up."]}}